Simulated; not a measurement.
{"step": "Ir(CH2CHCH)* → Ir* + CH2CHCH*", "face": "IrSi(011)", "about": "Part of a network of reactions for the thermal atomic layer deposition of IrSi on itself. The slab was cut from the crystal at rev-vdW-DF2's lattice (a = 5.556, b = 3.295, c = 6.265 Å), and is 7.4 Å thick, with its lowest 50% of atoms held and Si outermost. In rev-vdW-DF2 it had the lowest surface energy, by only 1 to 3%, of 38 endings of 9 low-index faces that aren't polar, each in its smallest cell, at chemical potentials midway between those of the film's equilibria with its two neighbouring solids. In rev-vdW-DF2's tests of this slab with Cl, CO and an adatom, a finer k-mesh than the energies' moved an energy of adsorption by up to 0.03 eV (1.6%), and more held layers by 0.07 eV (4.1%), where the percentages are of those energies' mean size.", "method": "Plane-wave PAW DFT in our DFT code. rev-vdW-DF2 made the structures and vibrations, from starts that learned potentials proposed, and r²SCAN+rVV10, optB88-vdW and RPBE are single points on those structures. optB88-vdW is close kin to rev-vdW-DF2, so their agreement shows little, and RPBE has no dispersion, so it binds large fragments too weakly. A star marks what is adsorbed. Each fragment is alone in its cell on a clean face, where a film that grows is crowded and rough. Energies are electronic, with no zero-point energy unless they say so. The slab is Ir48Si48, with its lowest 48 atoms held, in a cell of 1.57 nm² by 25 Å, with a dipole correction. Its k-mesh is 2×2 shifted for structures and 2×2 shifted for energies, which are extrapolated from a Gaussian smearing of 0.2 eV. Each energy had a search for lower electronic states. rev-vdW-DF2's also tested for a magnet, and the other methods have spin only where it found one. Wavenumbers are with the slab held still, so by the reduced mass the stretch of a bond to one of its atoms is too low, by up to about half where that atom is much the lighter. Reactants and products are each at their lowest found, and apart, from runs that aren't among those timed here. Atoms count as bonded within 1.22 times the sum of their covalent radii plus 0.1 Å, and hollows of different stacking aren't told apart.", "search": "The learned potential PET-MAD began 32 scans, and refined the lowest, which it also tried at 24 other places. Another learned potential climbed from 32 copies of the lowest tops. DFT tried 2 of the lowest paths, and a lower one may exist. Moves between sites and conformers are taken to be faster than the step. One calculator jumped between all these structures, which is the likely cause of any warning on its trajectory's energy.", "known_errors": ["Against 15 barriers of small molecules on Ru, Rh, Ir and NiAl, derived from measurements (three are those of functionals that match molecular beams, one of them RPBE), the mean absolute error was 0.41 eV (46% of the mean size) in rev-vdW-DF2, 0.50 (55%) in r²SCAN+rVV10, 0.35 (39%) in optB88-vdW and 0.16 (18%) in RPBE. On average rev-vdW-DF2 put the 7 from the gas 0.56 eV (77%) too low, the 5 splittings on the surface 0.29 eV (31%) too low and the 3 recombinations 0.28 eV (22%) too high. In rev-vdW-DF2, 29 differences between them of over 0.2 eV (0.87 on average) were 58% off, and 86% had the right sign. So rev-vdW-DF2 missed our pass mark (0.2 eV and 25%, with differences under 50% off and 85% right in sign). RPBE met it. Trends between faces are barely tested. No measured case had a halogen, a precursor or a large ligand, or was on Mo or a silicide.", "In all 26 whole reactions that were checked against tabulated enthalpies (of metal halides, carbonyls and RuO₄), all four methods put the way from the gaseous precursor to the film too far uphill, by a mean 1.6 to 1.9 eV a molecule (47% to 57% of the mean size). Their spread doesn't show this error, and how it's shared among the steps is unknown.", "A random 162 steps were searched again on PET-MAD alone, about three times as hard and from another seed. In rev-vdW-DF2 its top was over 0.1 eV lower (about 14% of a typical barrier) in 24, and that much higher in 11. Only 10 of the lower ones were converged saddles that lead to the products, and those were at most 0.5 eV lower.", "As a test of the program alone, VASP made r²SCAN+rVV10 single points on the same structures for 1099 steps of smaller fragments without spin. Its barriers differed from our DFT code's by a mean 0.004 eV (0.6% of their mean size), and by at most 0.03."], "outcome": "The top is a saddle that was converged on DFT's forces, with a negative curvature along its mode. DFT relaxations from its two sides gave the structures before and after it. Those could stop at 0.05 eV/Å, so either may be a shelf and no true minimum.", "top_above_the_reactants_eV": {"rev-vdW-DF2": 1.2, "r²SCAN+rVV10": 1.4, "optB88-vdW": 1.0, "RPBE": 1.12, "range": "0.40 eV, 34% of their mean size (0.40 eV without RPBE)"}, "reaction_energy_eV": {"rev-vdW-DF2": 0.34, "r²SCAN+rVV10": 0.42, "optB88-vdW": 0.18, "RPBE": 0.28, "range": "0.24 eV, 79% of their mean size (0.24 eV without RPBE)", "signs": "agree"}, "rates": {"about": "By transition-state theory, at kT/h over the highest in free energy of the top and the two sides, with no tunnelling, diffusion or count of equivalent paths. Where two fragments meet, a constant is per site, and is to be multiplied by both coverages. The adsorbate's atoms vibrate harmonically on a rigid slab, with imaginary modes and those under 50 cm⁻¹ raised to that, which understates the entropy of what is loosely bound.", "°C": [200, 300, 400], "forward": {"rev-vdW-DF2_zero_point_change_to_the_top_eV": -0.05, "rev-vdW-DF2_prefactor_over_the_top_at_300_°C_per_s": "6.2e+12", "log10_rate_constant_per_s": {"rev-vdW-DF2": [0.5, 2.7, 4.2], "r²SCAN+rVV10": [-1.7, 0.9, 2.7], "optB88-vdW": [2.6, 4.4, 5.7], "RPBE": [1.3, 3.3, 4.8], "range": [4.3, 3.5, 3.0], "range_without_RPBE": [4.3, 3.5, 3.0]}}, "backward": {"rev-vdW-DF2_zero_point_change_to_the_top_eV": -0.05, "rev-vdW-DF2_prefactor_over_the_top_at_300_°C_per_s": "7.8e+12", "log10_rate_constant_per_s": {"rev-vdW-DF2": [4.2, 5.7, 6.8], "r²SCAN+rVV10": [2.9, 4.7, 5.9], "optB88-vdW": [4.6, 6.1, 7.2], "RPBE": [4.4, 5.9, 7.0], "range": [1.7, 1.4, 1.3], "range_without_RPBE": [1.7, 1.4, 1.3]}}}, "in_rev-vdW-DF2": {"apart": {"Ir(CH2CHCH)*": "Ir to 4 Ir and 2 Si; C to 1 Ir and 1 Si", "Ir*": "Ir to 4 Ir and 2 Si", "CH2CHCH*": "C to 1 Ir and 1 Si; C to 1 Ir; C to 1 Si"}, "along_the_path": {"before": {"eV_against_the_top_on_the_structures_mesh": -0.29, "parting_Ir1–C4_Å": 2.2, "bonded": "Ir to 4 Ir and 2 Si; C to 1 Ir and 1 Si; C to 1 Si (×2)"}, "top": {"eV_against_the_top_on_the_structures_mesh": 0.0, "parting_Ir1–C4_Å": 2.91, "bonded": "Ir to 4 Ir and 2 Si; C to 1 Ir and 1 Si; C to 1 Si"}, "after": {"eV_against_the_top_on_the_structures_mesh": -0.52, "parting_Ir1–C4_Å": 4.15, "bonded": "Ir to 4 Ir and 2 Si; C to 1 Si (×2)"}}, "at_the_top": {"bonds_to_the_slab_Å": {"Ir1–Si(s)": [2.31, 2.31], "Ir1–Ir(s)": [2.52, 2.66, 2.75, 2.89], "C2–Si(s)": [1.9], "C2–Ir(s)": [2.46], "C6–Si(s)": [1.96]}, "own_bonds_Å": {"C2–H3": 1.1, "C2–C4": 1.4, "C4–H5": 1.1, "C4–C6": 1.48, "C6–H7": 1.1, "C6–H8": 1.1}, "bader_charge_e": -2.04, "bader_charges_e": {"Ir1": -0.91, "C2": -0.69, "H3": 0.05, "C4": -0.05, "H5": 0.04, "C6": -0.55, "H7": 0.04, "H8": 0.03}, "work_function_eV": {"clean": 4.95, "with_it": 4.57}, "d_band_centre_of_the_bonded_atoms_when_clean_eV": -2.11, "largest_move_of_a_slab_atom_Å": 0.8, "wavenumbers_cm-1": "115i 126 134 145 173 191 321 418 457 581 703 721 860 932 989 1048 1170 1263 1373 1401 2970 2980 3002 3037", "structure_Å": "Ir1 0.00 0.00 0.62; C2 0.39 3.28 1.58; H3 1.45 3.39 1.85; C4 -0.31 2.33 2.33; H5 0.27 1.68 3.00; C6 -1.78 2.17 2.36; H7 -2.35 3.11 2.37; H8 -2.13 1.49 3.15; Si(s) 0.32 -0.10 -1.67; Ir(s) 0.96 -2.34 -0.80; Ir(s) 0.49 2.28 -0.66; Ir(s) 2.52 0.31 -0.45; Ir(s) -1.69 -1.40 -0.63; Si(s) -1.91 1.30 0.61; Si(s) -0.25 4.43 0.21"}}, "notes_on_the_results": {"doubts": ["The top moves an atom of the slab by 0.8 Å, so it doesn't simply lie on the face as that was cut."]}, "run_times": ["a search for a fragment's poses with the learned potential PET-MAD (104 atoms): 576 s on 16 vCPUs (Intel Xeon).", "a search for a step's saddles with the learned potential PET-MAD (104 atoms): 4,060 s on 16 vCPUs (Intel Xeon).", "rev-vdW-DF2 search for a saddle and its ends in our DFT code, with the learned potential PET-MAD choosing the steps (104 atoms): 716 s on 16 vCPUs (AMD EPYC).", "rev-vdW-DF2 relaxation of a slab in our DFT code (96 atoms): 55 s on 16 vCPUs (AMD EPYC).", "rev-vdW-DF2 single point on a slab in our DFT code, with a search for lower electronic states, 3 runs (96 to 104 atoms): 29 to 429 s each on 16 vCPUs (AMD EPYC, Intel Xeon).", "r²SCAN+rVV10 single point on a slab in our DFT code, with a search for lower electronic states, 2 runs (96 to 104 atoms): 116 to 208 s each on 16 vCPUs (AMD EPYC).", "optB88-vdW single point on a slab in our DFT code, with a search for lower electronic states, 2 runs (96 to 104 atoms): 31 to 68 s each on 16 vCPUs (AMD EPYC, Intel Xeon).", "RPBE single point on a slab in our DFT code, with a search for lower electronic states, 2 runs (96 to 104 atoms): 21 to 37 s each on 16 vCPUs (AMD EPYC, Intel Xeon).", "searches for saddles and their ends with a learned potential, and not DFT (104 atoms): 10 s on one shared H100.", "rev-vdW-DF2 force constants of an adsorbate by finite differences in our DFT code, 2 runs (104 atoms): 640 to 1,570 s each on 16 vCPUs (AMD EPYC, Intel Xeon)."]}